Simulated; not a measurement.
{"formula": "Li2BaMg(PO4)2", "space_group": "P-3", "property": "Seebeck coefficient against doping and temperature", "of": {"carriers": "electrons"}, "method": {"name": "Boltzmann equation at a constant relaxation time, on r²SCAN's bands with spin–orbit coupling", "program": "The DFT code and BoltzTraP2 26.3.1", "known_error": "In our only tests with gaps over 1 eV in r²SCAN, on three oxides and TiCoSb, whose gaps reach 2.2 eV, it fell short of all 14 measured coefficients, typically by a third."}, "notes": ["BoltzTraP2 interpolated the bands from 150 k-points that symmetry leaves distinct, and misses further points near the edges by about 1 meV.", "Each mass is that of one parabolic band with as many electrons and the same conductivity or Seebeck coefficient.", "The values without an axis are for grains of all orientations side by side.", "While one sign of carrier conducts, the coefficient depends on how the relaxation time changes with energy, and not on its length. The second set of values has scattering in proportion to the density of states, which in doped crystals missed measurements by more, nearly always falling short, and sometimes had the wrong sign.", "Doping only moves the Fermi level in the static crystal's bands, which is crude at 10²¹ per cm³. Phonon drag and polarons are left out, and whether the crystal can be so doped or so heated isn't calculated.", "The remaining notes are on the crystal's structure and ground state.", "The gap in r²SCAN is typically 20 to 30% too narrow, by our tests."], "caution": "Some of these results are doubtful; see the notes after them.", "structure": {"cell": {"a": 5.04, "c": 7.069}, "sites": [["Li", "2d", "1/3", "2/3", 0.2608], ["Ba", "1a", 0, 0, 0], ["Mg", "1b", 0, 0, 0.5], ["P", "2d", "1/3", "2/3", 0.7495], ["O", "2d", "1/3", "2/3", 0.9671], ["O", "6g", 0.0615, 0.3599, 0.6795]], "relaxed_in": "r²SCAN", "starting_structure": "a calculated one from the Materials Project"}, "values": {"net_doping_per_cm3": [1e+18, 1e+19, 1e+20, 1e+21], "seebeck_coefficient_microvolt_per_K": {"300 K": [-404, -215, -91, -65], "600 K": [-546, -354, -201, -113], "900 K": [-661, -465, -286, -148]}, "seebeck_coefficient_with_scattering_by_density_of_states_microvolt_per_K": {"300 K": [-352, -167, -16, -5], "600 K": [-445, -250, -72, 12], "900 K": [-521, -324, -137, -11]}, "seebeck_coefficient_by_axis_microvolt_per_K": {"a": {"300 K": [-405, -215, -93, -70], "600 K": [-552, -360, -210, -121], "900 K": [-671, -475, -296, -155]}, "c": {"300 K": [-404, -214, -86, -50], "600 K": [-534, -340, -183, -91], "900 K": [-637, -441, -260, -125]}}, "conductivity_over_relaxation_time_1e18_per_ohm_m_s": {"300 K": [0.056, 0.56, 5.1, 31], "600 K": [0.048, 0.47, 4.2, 28], "900 K": [0.036, 0.35, 3.3, 25]}, "conductivity_over_relaxation_time_by_axis_1e18_per_ohm_m_s": {"a": {"300 K": [0.056, 0.56, 5.1, 34], "600 K": [0.049, 0.48, 4.3, 31], "900 K": [0.038, 0.37, 3.5, 28]}, "c": {"300 K": [0.056, 0.56, 5.0, 24], "600 K": [0.046, 0.45, 3.9, 21], "900 K": [0.031, 0.31, 2.8, 18]}}, "fermi_level_above_the_conduction_band_bottom_eV": {"300 K": [-0.06, 0.01, 0.14, 0.3], "600 K": [-0.18, -0.06, 0.09, 0.28], "900 K": [-0.35, -0.17, 0.01, 0.24]}, "conductivity_mass_in_electron_masses": {"300 K": [0.5, 0.51, 0.55, 0.92], "600 K": [0.59, 0.6, 0.68, 1.0], "900 K": [0.79, 0.8, 0.86, 1.1]}, "seebeck_mass_in_electron_masses": {"300 K": [0.5, 0.51, 0.69, 2.2], "600 K": [0.75, 0.78, 1.0, 2.1], "900 K": [1.2, 1.2, 1.4, 2.0]}, "highest_power_factor_over_relaxation_time_1e10_W_per_m_K2_s": {"300 K": 13, "600 K": 36, "900 K": 54}, "doping_at_that_power_factor_per_cm3": {"300 K": 9e+20, "600 K": 1e+21, "900 K": 1e+21}, "seebeck_coefficient_at_that_power_factor_microvolt_per_K": {"300 K": -69, "600 K": -113, "900 K": -148}, "with_a_coefficient_of_at_least_100_microvolt_per_K": {"highest_power_factor_over_relaxation_time_1e10_W_per_m_K2_s": {"300 K": 3.5}, "doping_at_that_power_factor_per_cm3": {"300 K": 7e+19}, "seebeck_coefficient_at_that_power_factor_microvolt_per_K": {"300 K": -100}}, "gap_of_these_bands_eV": 6.79}, "ground_state": {"method": "r²SCAN", "program": "dft", "energy_above_hull_meV_per_atom": 0, "magnetic_order": "none"}, "notes_on_the_results": {"notes": ["The bands have a gap of 6.79 eV, against a gap of 6.81 eV without spin–orbit coupling.", "Within 0.3 eV of their bottom, the conduction bands have minima at Γ (one valley) and at M (3 valleys, 0.19 eV higher). Valleys with a barrier of under 15 meV between them count as one.", "The highest power factor is sought among the dopings of 10¹⁷ to 10²¹ per cm³ that give the coefficient the carriers' own sign, and leave the Fermi level within 0.5 eV of the gap. At 600 and 900 K it is still rising at one of those limits. At 300 K its coefficient is under 100 μV/K in size, so the carriers' own conduction of heat would leave a poor thermoelectric."]}, "run_times": {"this_property": ["r²SCAN+SOC single point with band energies, 3 runs (14 atoms, 72 k-points): from 9 s (bands at 27 k-points) to 18 s (bands at 107 k-points) on 16 vCPUs (AMD EPYC), summing to 42 s.", "BoltzTraP2, band interpolation and Boltzmann transport (14 atoms, 8 bands, 150 irreducible k-points): 8 s on 4 vCPUs (AMD EPYC).", "BoltzTraP2, band interpolation and search for valleys (14 atoms, 8 bands, 150 irreducible k-points): 3 s on 4 vCPUs (AMD EPYC).", "Together these used 12 vCPU-minutes."]}}